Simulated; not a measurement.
{"material": "amorphous SiO₂/largely crystalline HfO₂ with an oxide layer of 75% Ta and 25% Sr", "family": "dipole layers between amorphous silica and largely crystalline hafnia", "design": {"dopant": "Ta", "codopant": "Sr", "share": 25}, "added_cations_1e14_per_cm2": {"Sr": 1.81, "Ta": 5.44}, "method": "Learned potentials made this structure. NEP89 quenched the two films, and PET-MAD relaxed them, and then, with every mass set to 25 u, melted the middle of the stack at 5000 K, held it at 3200 K for 4.5 ps, cooled it to 1400 K in 9 ps and then to 100 K, and relaxed it. r²SCAN at 500 eV (PAW, Γ point, dipole correction) then relaxed it for up to 12 steps, towards 0.12 eV/Å. Atoms tagged 0 stayed where the potentials put them, and those tagged 2 moved as one body. The undoped stacks' and crystalline oxides' values were calculated beforehand in the DFT code, with the same PAW files. A threshold shift is the vacuum step of a blank, which is the same stack with a layer of HfO₂, less this stack's.", "check_against_measurements": "This method missed its check: for six elements, differences between mean shifts were 0.32 V off, where 0.25 was allowed and predicting no change gives 0.44. That supports a large change's direction, and not its size. The other quantities are unchecked. Measured with Sr alone, in other stacks: the most negative of five caps of unknown dose (Kirsch et al., Applied Physics Letters, 2008), whose shifts were 0.25 to 0.6 V in size (Sivasubramani et al., VLSI Symposium 2007).", "limits": "There is no silicon channel, gate metal or fixed charge, and the layer was put at the interface by hand. The potentials have no explicit long-range electrostatics. PET-MAD's energies favour large dipoles more than r²SCAN's do, so it probably exaggerates differences between layers. The slab's free faces can set its gap. The melt's height is fixed by an assumed volume for each oxide, which the added thickness mostly repeats.", "note": "This is one small glass. Its step scatters from glass to glass by 0.6 to 1.2 V, depending on the layer, so only the mean of many is a prediction. A state's shares are as the DFT code divides it among the atoms, and another division would give other shares.", "zero_of_the_shifts": "The blank only adds HfO₂ to HfO₂, which should shift nothing, yet its vacuum step lies 0.26 ± 0.05 V from that of the stack with no layer, for an unknown cause. So the zero of these shifts is unsure by about that much, and those from the blank were mostly more negative than the measured ones.", "threshold_shift_of_all_cells_V": {"mean": -0.465, "standard_error": 0.065, "cells": 127, "mean_from_the_stack_with_no_layer": -0.205}, "r2SCAN": {"vacuum_step_hafnia_less_silica_eV": -1.864, "slab_gap_eV": 3.334, "highest_filled_state_shares": {"O": 0.93, "Si": 0.05, "Hf": 0.0, "Ta": 0.0, "Sr": 0.02}, "lowest_empty_state_shares": {"O": 0.35, "Si": 0.0, "Hf": 0.1, "Ta": 0.54, "Sr": 0.0}, "threshold_shift_V": 0.305, "largest_force_left_eV_per_angstrom": 0.086, "dopants": {"Sr": {"effective_coordination_number": 4.69, "oxygen_bond_angstrom": 2.538, "share_of_its_oxygens_on_Si": 0.5, "share_of_its_oxygens_on_Hf": 0.58}, "Ta": {"effective_coordination_number": 5.24, "oxygen_bond_angstrom": 1.949, "share_of_its_oxygens_on_Si": 0.25, "share_of_its_oxygens_on_Hf": 0.5}}, "Si_O_Si_bridges": 42, "oxygens_on_one_Si": 12, "O_O_bonds": 0}, "structure_from_the_learned_potentials": {"cell_angstrom": [10.5, 10.5, 30.0], "elements": "O O Si O O O O Si Si O O Si O O O Si O O Si Si Si O O Si O O O Si O O Si Si O O O O O Si Si O O O Si Si O O Si O O Si O O O O O O O O O Si O Si Si O O O O Si Si O O Si O Hf O Hf O Hf Hf O O Hf Hf O O O O Hf O O O O O O O Hf O Hf O Hf O Hf O O Hf O O Hf O O O Hf O Hf O O O O O Hf O O O Hf O O O O Hf Hf O Hf Hf Hf O O O Hf O O O O O Hf O O O Ta O O O Sr O O Sr O Ta O O O O O Ta O Ta O Ta Ta O", "tags": "0111010001010011100100100000110011000100101011101110101000011010111101111122111211212222112221121111121221112222222211111211121212211212222112221111111111111111111111111", "positions_angstrom": [[2.293, 9.936, 7.395], [7.692, 2.725, 11.191], [7.133, 8.896, 12.255], [2.044, 5.356, 11.686], [10.026, 10.475, 7.6], [10.488, 6.804, 12.422], [7.614, 9.796, 6.292], [3.198, 8.731, 6.801], [0.568, 2.601, 8.868], [6.226, 9.117, 10.96], [9.346, 1.275, 5.503], [5.455, 10.171, 10.005], [1.461, 1.271, 8.876], [9.196, 4.045, 5.635], [8.686, 5.195, 10.944], [5.17, 5.382, 9.602], [7.476, 9.957, 15.313], [6.15, 9.936, 8.447], [1.002, 10.329, 8.295], [8.939, 6.349, 12.088], [3.392, 6.002, 7.677], [3.493, 7.612, 7.954], [8.277, 7.018, 15.747], [0.441, 7.893, 6.0], [5.853, 1.203, 6.485], [0.282, 7.858, 7.642], [1.754, 5.787, 7.744], [6.083, 5.442, 6.942], [0.514, 6.649, 10.004], [5.61, 1.069, 10.984], [0.398, 6.431, 8.452], [9.341, 2.633, 6.424], [5.624, 4.005, 10.452], [2.38, 2.794, 12.12], [2.081, 8.043, 5.729], [0.166, 2.857, 7.326], [4.703, 9.292, 6.319], [1.453, 3.855, 11.341], [6.062, 10.117, 6.831], [10.09, 9.16, 5.419], [0.928, 1.47, 13.999], [6.029, 2.026, 8.946], [2.131, 6.94, 15.776], [9.2, 10.286, 6.195], [1.186, 9.535, 9.75], [1.469, 3.667, 9.727], [2.42, 9.56, 10.833], [9.614, 5.577, 7.857], [10.416, 3.602, 11.839], [2.275, 1.463, 13.053], [9.612, 2.765, 9.609], [6.267, 6.156, 8.386], [6.364, 8.238, 13.559], [4.55, 5.86, 6.476], [2.297, 0.141, 12.079], [10.116, 6.56, 5.489], [7.469, 5.895, 6.169], [5.995, 3.833, 6.946], [8.076, 2.392, 7.404], [6.239, 2.504, 10.462], [4.813, 6.417, 10.718], [9.087, 5.544, 6.28], [9.064, 3.576, 10.91], [3.85, 4.76, 8.647], [2.28, 8.046, 11.502], [1.043, 4.268, 18.954], [8.201, 7.759, 11.803], [1.271, 6.785, 11.437], [6.465, 2.39, 7.428], [8.499, 5.709, 13.514], [3.852, 9.817, 10.077], [4.433, 2.468, 15.169], [6.278, 6.884, 20.637], [8.087, 0.666, 20.518], [4.631, 0.41, 22.571], [8.123, 1.672, 24.15], [2.962, 6.974, 20.358], [1.195, 5.815, 20.408], [2.564, 2.925, 18.155], [6.369, 2.823, 24.579], [6.346, 4.378, 20.556], [4.686, 5.277, 16.818], [9.869, 4.258, 23.048], [6.31, 1.672, 20.25], [4.63, 5.66, 22.566], [9.876, 0.382, 24.524], [1.119, 0.415, 22.567], [4.625, 6.92, 24.147], [9.903, 1.83, 20.905], [4.02, 4.288, 18.638], [9.878, 8.073, 24.577], [8.126, 8.388, 22.764], [4.627, 8.387, 22.759], [6.349, 9.684, 20.948], [8.134, 7.296, 18.911], [4.623, 1.672, 24.15], [6.586, 1.36, 17.495], [4.541, 5.561, 20.292], [7.834, 9.847, 19.051], [6.819, 3.101, 18.732], [0.41, 4.399, 14.313], [1.12, 1.673, 24.149], [0.464, 6.786, 15.763], [1.12, 3.139, 22.758], [1.122, 6.923, 24.144], [3.198, 1.663, 19.64], [9.969, 4.434, 20.958], [6.288, 8.326, 19.243], [6.379, 0.382, 24.522], [4.622, 3.134, 22.755], [2.872, 5.63, 24.509], [9.875, 9.51, 23.051], [8.118, 5.666, 22.567], [2.871, 4.253, 23.045], [8.12, 3.138, 22.76], [1.114, 5.663, 22.564], [6.583, 8.89, 17.185], [2.852, 4.548, 20.988], [3.787, 2.191, 16.663], [9.923, 8.384, 19.123], [1.395, 9.635, 18.901], [2.873, 8.07, 24.575], [8.6, 1.853, 18.776], [4.603, 0.43, 20.44], [1.073, 2.58, 16.48], [6.373, 5.63, 24.523], [0.991, 7.139, 18.785], [6.373, 8.072, 24.581], [2.866, 8.158, 18.692], [6.378, 9.505, 23.053], [8.131, 0.415, 22.569], [1.205, 0.481, 20.399], [8.112, 5.872, 20.402], [6.371, 4.257, 23.05], [4.785, 6.86, 18.477], [9.87, 2.824, 24.577], [2.873, 0.381, 24.518], [8.124, 6.92, 24.151], [2.872, 2.822, 24.575], [8.775, 2.474, 13.734], [9.929, 9.764, 20.727], [1.125, 8.39, 22.753], [9.869, 5.631, 24.519], [2.876, 9.506, 23.05], [8.963, 1.277, 15.854], [5.968, 1.86, 14.726], [2.475, 8.301, 16.694], [9.621, 5.653, 15.092], [9.614, 9.547, 17.38], [0.845, 1.783, 18.837], [5.402, 6.794, 15.648], [1.152, 10.444, 16.497], [8.487, 4.32, 19.01], [4.516, 4.086, 15.045], [4.375, 6.158, 13.032], [4.51, 9.469, 19.034], [7.899, 0.07, 17.188], [6.322, 4.302, 17.32], [2.708, 5.699, 16.676], [2.863, 9.935, 21.021], [2.668, 7.06, 14.304], [9.191, 4.164, 16.089], [7.631, 1.133, 14.236], [9.882, 6.928, 20.686], [10.013, 3.13, 19.492], [7.693, 10.37, 12.782], [6.78, 8.005, 15.474], [10.357, 2.772, 15.088], [3.522, 1.603, 14.093]]}, "structure_after_r2SCAN": {"cell_angstrom": [10.5, 10.5, 30.0], "elements": "O O Si O O O O Si Si O O Si O O O Si O O Si Si Si O O Si O O O Si O O Si Si O O O O O Si Si O O O Si Si O O Si O O Si O O O O O O O O O Si O Si Si O O O O Si Si O O Si O Hf O Hf O Hf Hf O O Hf Hf O O O O Hf O O O O O O O Hf O Hf O Hf O Hf O O Hf O O Hf O O O Hf O Hf O O O O O Hf O O O Hf O O O O Hf Hf O Hf Hf Hf O O O Hf O O O O O Hf O O O Ta O O O Sr O O Sr O Ta O O O O O Ta O Ta O Ta Ta O", "tags": "0111010001010011100100100000110011000100101011101110101000011010111101111122111211212222112221121111121221112222222211111211121212211212222112221111111111111111111111111", "positions_angstrom": [[2.293, 9.936, 7.395], [7.658, 2.621, 11.191], [7.075, 8.577, 12.136], [2.027, 5.205, 11.698], [10.026, 10.475, 7.6], [10.476, 6.615, 12.42], [7.614, 9.796, 6.292], [3.198, 8.731, 6.801], [0.568, 2.601, 8.868], [6.19, 8.956, 10.873], [9.346, 1.275, 5.503], [5.439, 10.071, 9.98], [1.461, 1.271, 8.876], [9.196, 4.045, 5.635], [8.729, 5.032, 10.783], [5.174, 5.344, 9.601], [7.487, 9.437, 15.187], [6.15, 9.936, 8.447], [1.002, 10.329, 8.295], [8.959, 6.117, 11.984], [3.392, 6.002, 7.677], [3.493, 7.612, 7.954], [8.312, 6.603, 15.567], [0.441, 7.893, 6.0], [5.853, 1.203, 6.485], [0.282, 7.858, 7.642], [1.754, 5.787, 7.744], [6.083, 5.442, 6.942], [0.505, 6.562, 10.014], [5.586, 0.965, 10.951], [0.398, 6.431, 8.452], [9.341, 2.633, 6.424], [5.577, 3.941, 10.499], [2.344, 2.628, 12.088], [2.081, 8.043, 5.729], [0.166, 2.857, 7.326], [4.703, 9.292, 6.319], [1.413, 3.721, 11.36], [6.062, 10.117, 6.831], [10.09, 9.16, 5.419], [0.898, 1.16, 13.86], [6.029, 2.026, 8.946], [2.162, 6.463, 15.6], [9.2, 10.286, 6.195], [1.165, 9.452, 9.682], [1.434, 3.658, 9.738], [2.414, 9.396, 10.73], [9.614, 5.577, 7.857], [10.375, 3.44, 11.833], [2.236, 1.231, 12.93], [9.607, 2.6, 9.596], [6.267, 6.156, 8.386], [6.312, 7.844, 13.399], [4.55, 5.86, 6.476], [2.24, -0.033, 11.938], [10.116, 6.56, 5.489], [7.469, 5.895, 6.169], [5.995, 3.833, 6.946], [8.076, 2.392, 7.404], [6.2, 2.428, 10.47], [4.817, 6.36, 10.731], [9.087, 5.544, 6.28], [9.047, 3.416, 10.871], [3.85, 4.76, 8.647], [2.264, 7.912, 11.437], [1.001, 3.537, 18.784], [8.179, 7.489, 11.672], [1.279, 6.644, 11.444], [6.465, 2.39, 7.428], [8.534, 5.329, 13.344], [3.844, 9.694, 10.004], [4.43, 1.966, 15.025], [6.273, 6.124, 20.457], [8.059, -0.092, 20.351], [4.612, -0.4, 22.379], [8.104, 0.862, 23.958], [2.944, 6.209, 20.177], [1.177, 5.062, 20.217], [2.552, 2.234, 18.021], [6.35, 2.013, 24.386], [6.309, 3.607, 20.372], [4.688, 4.697, 16.662], [9.85, 3.447, 22.855], [6.294, 0.91, 20.085], [4.611, 4.85, 22.373], [9.857, -0.429, 24.332], [1.1, -0.395, 22.374], [4.606, 6.109, 23.955], [9.876, 1.061, 20.733], [3.942, 3.656, 18.449], [9.86, 7.262, 24.384], [8.107, 7.578, 22.571], [4.609, 7.576, 22.566], [6.328, 8.909, 20.767], [8.113, 6.546, 18.716], [4.605, 0.862, 23.958], [6.515, 0.672, 17.362], [4.512, 4.818, 20.121], [7.82, 9.099, 18.893], [6.773, 2.378, 18.57], [0.474, 3.961, 14.264], [1.102, 0.862, 23.956], [0.493, 6.371, 15.608], [1.101, 2.329, 22.565], [1.103, 6.113, 23.951], [3.199, 0.91, 19.461], [9.949, 3.659, 20.775], [6.28, 7.582, 19.057], [6.36, -0.428, 24.329], [4.604, 2.324, 22.563], [2.853, 4.82, 24.317], [9.857, 8.699, 22.858], [8.1, 4.855, 22.374], [2.852, 3.443, 22.852], [8.101, 2.328, 22.567], [1.095, 4.853, 22.371], [6.552, 8.282, 17.019], [2.83, 3.761, 20.798], [3.774, 1.63, 16.494], [9.903, 7.64, 18.923], [1.347, 8.9, 18.726], [2.854, 7.26, 24.383], [8.582, 1.08, 18.593], [4.587, -0.326, 20.261], [1.038, 2.026, 16.407], [6.355, 4.82, 24.331], [0.982, 6.409, 18.61], [6.354, 7.262, 24.388], [2.853, 7.459, 18.539], [6.36, 8.695, 22.86], [8.112, -0.396, 22.376], [1.187, -0.286, 20.222], [8.088, 5.118, 20.207], [6.353, 3.447, 22.857], [4.795, 6.176, 18.31], [9.852, 2.014, 24.384], [2.854, -0.43, 24.325], [8.106, 6.11, 23.959], [2.853, 2.011, 24.383], [8.77, 2.043, 13.706], [9.912, 8.988, 20.546], [1.106, 7.579, 22.561], [9.85, 4.821, 24.327], [2.857, 8.695, 22.858], [8.968, 0.741, 15.779], [5.953, 1.361, 14.642], [2.512, 7.787, 16.556], [9.654, 5.238, 14.929], [9.588, 8.883, 17.226], [0.835, 1.032, 18.678], [5.457, 6.179, 15.462], [1.074, 9.843, 16.362], [8.463, 3.553, 18.836], [4.503, 3.576, 14.889], [4.411, 5.61, 12.94], [4.509, 8.742, 18.855], [7.897, -0.557, 17.073], [6.253, 3.604, 17.192], [2.736, 5.225, 16.498], [2.842, 9.133, 20.814], [2.687, 6.62, 14.13], [9.172, 3.767, 15.951], [7.638, 0.678, 14.188], [9.855, 6.161, 20.487], [9.991, 2.362, 19.317], [7.702, 10.001, 12.696], [6.753, 7.488, 15.284], [10.325, 2.35, 15.027], [3.522, 1.204, 13.907]]}, "run_times": ["melt and quench of 2 cells with the learned potential PET-MAD, 64 runs (169 atoms): 2,132 to 3,980 s each on 4 vCPUs (AMD EPYC, Intel Xeon).", "r²SCAN relaxation, 128 runs (169 atoms): 130 to 752 s each on 16 vCPUs (AMD EPYC, Intel Xeon).", "HSE06 single point, 4 runs (169 atoms): 419 to 652 s each on 16 vCPUs (AMD EPYC)."]}